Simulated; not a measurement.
{"formula": "FeAl2F9", "space_group": "P-3m1", "property": "effective masses", "method": {"name": "r²SCAN+U without spin–orbit coupling or phonons, as the bare bands' conductivity masses, averaged over each edge's carriers at 300 K", "program": "The DFT code and BoltzTraP2 26.3.1"}, "notes": ["A carrier's mass is the harmonic mean over directions.", "The distance to the next band is the least at one k-point, among the states within 0.1 eV of the edge.", "The masses are averaged over magnetic domains.", "The moments are held in their order, which a real crystal may have lost at 300 K. Another order, even of nearly the same energy, can halve or double a heavy mass.", "Values are capped at 50 mₑ. A heavier mass is only rough, and the interpolation's noise can make it far too light.", "These masses can depend strongly on the U, and with the same U two codes differed by a quarter in one of our tests. Real carriers in such a crystal may hop as small polarons, which are left out.", "The remaining notes are on the crystal's structure and ground state.", "In our tests on five chlorides and bromides, the gap in r²SCAN with a U was up to 1.5 eV too narrow. We have tested no fluoride, whose gap may be several eV too narrow.", "r²SCAN+U can choose the wrong magnetic order, or give one to a crystal that really has none."], "caution": "Some of these results are doubtful; see the notes after them.", "values": {"electron_mass_mₑ": 39, "electron_masses_by_direction_mₑ": {"in the ab plane": 27, "along c": "over 50"}, "electron_density_of_states_mass_mₑ": 22, "effective_density_of_conduction_states_at_300_K_per_cm3": 2.6e+21, "distance_to_the_next_conduction_band_of_its_spin_eV": 0.0, "hole_mass_mₑ": 3.6, "hole_masses_by_direction_mₑ": {"in the ab plane": 3.3, "along c": 4.4}, "hole_density_of_states_mass_mₑ": 7.2, "effective_density_of_valence_states_at_300_K_per_cm3": 4.8e+20, "distance_to_the_next_valence_band_of_its_spin_eV": 0.0}, "structure": {"cell": {"a": 5.204, "c": 6.405}, "sites": [["Fe", "1a", 0, 0, 0], ["Al", "2d", "1/3", "2/3", 0.3423], ["F", "3f", 0.5, 0, 0.5], ["F", "6i", 0.1721, 0.8279, 0.1773]], "relaxed_in": "r²SCAN+U (U = 2.5 eV on Fe)", "starting_structure": "a calculated one, made by putting other elements into a structure from the Materials Project or the Crystallography Open Database and relaxing it with the learned potential PET-OMat"}, "ground_state": {"method": "r²SCAN+U", "program": "dft", "energy_above_hull_meV_per_atom": 25, "magnetic_order": "antiferromagnetic"}, "notes_on_the_results": {"notes": ["Electrons: 26.8 mₑ in the ab plane and 330 along c, with a harmonic mean of 38.6. Their density-of-states mass, with all bands and valleys, is 22.2 mₑ. At the edge's own wavevector, the next band of its spin lies 0.06 eV higher. Among the states within 0.1 eV of the edge, that vertical distance falls to zero.", "The magnetic cell is twice as large as the crystal's primitive cell. That folds the bands, so the next band can be the same one, brought from another wavevector."], "on_the_method": {"known_error": "We have no test on magnets or on bands as narrow as its electrons' and holes', whose masses depend strongly on the functional and the U, and whose real carriers often hop as small polarons."}}, "run_times": {"this_property": ["r²SCAN+U single point with band energies, 6 runs (24 atoms, 144 k-points, spin-polarised): from 15 s (bands at 2 k-points) to 73 s (bands at 320 k-points) on 16 vCPUs (AMD EPYC), summing to 4.9 min.", "BoltzTraP2, band interpolation and Boltzmann transport (24 atoms, 24 bands, 577 irreducible k-points): 13 s on 4 vCPUs (Intel Xeon).", "Together these used 80 vCPU-minutes."]}}